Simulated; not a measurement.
{"formula": "Cs2SnI2Cl2", "space_group": "I4/mmm", "property": "Seebeck coefficient against doping and temperature", "of": {"carriers": "holes"}, "method": {"name": "Boltzmann equation at a constant relaxation time, on HSE06's bands with spin–orbit coupling, as our own script fitted them to its levels and r²SCAN's", "program": "The DFT code and BoltzTraP2 26.3.1", "known_error": "In our only tests with gaps over 1 eV in r²SCAN, on three oxides and TiCoSb, whose gaps reach 2.2 eV, it fell short of all 14 measured coefficients, typically by a third. Our checks add no k-points between the lines that a note describes, so a value can occasionally be off by several times what they show, above all where many bands cross near an edge, as in a supercell."}, "notes": ["Each mass is that of one parabolic band with as many holes and the same conductivity or Seebeck coefficient.", "While one sign of carrier conducts, the coefficient depends on how the relaxation time changes with energy, and not on its length. The second set of values has scattering in proportion to the density of states, which in doped crystals missed measurements by more, nearly always falling short, and sometimes had the wrong sign.", "The highest power factor is sought among the dopings of 10¹⁷ to 10²¹ per cm³ that give the coefficient the carriers' own sign, and leave the Fermi level within 0.5 eV of the gap.", "Doping only moves the Fermi level in the static crystal's bands, which is crude at 10²¹ per cm³. Phonon drag and polarons are left out, and whether the crystal can be so doped or so heated isn't calculated.", "The remaining notes are on the crystal's structure and ground state.", "The gap of a halide in r²SCAN+rVV10 is typically 25 to 35% too narrow, by our tests.", "With spin–orbit coupling a gap in r²SCAN+rVV10 is usually too narrow, so it needn't be nearer the real one than the gap without."], "caution": "Some of these results are doubtful; see the notes after them.", "values": {"net_doping_per_cm3": [1e+18, 1e+19, 1e+20, 1e+21], "seebeck_coefficient_microvolt_per_K": {"300 K": [430, 232, 56, null], "600 K": [490, 292, 102, null], "900 K": [527, 328, 135, null]}, "seebeck_coefficient_with_scattering_by_density_of_states_microvolt_per_K": {"300 K": [422, 224, 45, null], "600 K": [476, 278, 84, null], "900 K": [507, 308, 111, null]}, "seebeck_coefficient_by_axis_microvolt_per_K": {"a": {"300 K": [430, 232, 56, null], "600 K": [490, 292, 102, null], "900 K": [527, 328, 135, null]}, "c": {"300 K": [null, null, null, null], "600 K": [null, null, null, null], "900 K": [null, null, null, null]}}, "conductivity_over_relaxation_time_1e18_per_ohm_m_s": {"300 K": [0.1, 0.98, 8.6, null], "600 K": [0.091, 0.9, 8.0, null], "900 K": [0.082, 0.81, 7.3, null]}, "conductivity_over_relaxation_time_by_axis_1e18_per_ohm_m_s": {"a": {"300 K": [0.15, 1.5, 13, null], "600 K": [0.14, 1.3, 12, null], "900 K": [0.12, 1.2, 11, null]}, "c": {"300 K": [null, null, null, null], "600 K": [null, null, null, null], "900 K": [null, null, null, null]}}, "undoped_seebeck_coefficient_microvolt_per_K": {"900 K": 54}, "undoped_seebeck_coefficient_with_scattering_by_density_of_states_microvolt_per_K": {"900 K": 195}, "undoped_seebeck_coefficient_by_axis_microvolt_per_K": {"a": {"900 K": 55}, "c": {"900 K": null}}, "undoped_conductivity_over_relaxation_time_1e18_per_ohm_m_s": {"900 K": 9e-05}, "undoped_conductivity_over_relaxation_time_by_axis_1e18_per_ohm_m_s": {"a": {"900 K": 0.00013}, "c": {"900 K": null}}, "undoped_carriers_of_each_sign_per_cm3": {"900 K": 580000000000000.0}, "fermi_level_below_the_valence_band_top_eV": {"300 K": [-0.08, -0.01, 0.12, null], "600 K": [-0.19, -0.07, 0.11, null], "900 K": [-0.33, -0.14, 0.08, null]}, "conductivity_mass_in_electron_masses": {"300 K": [0.28, 0.29, 0.33, null], "600 K": [0.31, 0.31, 0.35, null], "900 K": [0.34, 0.35, 0.38, null]}, "seebeck_mass_in_electron_masses": {"300 K": [0.61, 0.58, 0.41, null], "600 K": [0.49, 0.48, 0.4, null], "900 K": [0.43, 0.43, 0.38, null]}, "highest_power_factor_over_relaxation_time_1e10_W_per_m_K2_s": {"300 K": 5.8, "600 K": 11, "900 K": 14}, "doping_at_that_power_factor_per_cm3": {"300 K": 2e+19, "600 K": 4e+19, "900 K": 6e+19}, "seebeck_coefficient_at_that_power_factor_microvolt_per_K": {"300 K": 170, "600 K": 175, "900 K": 176}, "gap_of_these_bands_eV": 1.82}, "structure": {"cell": {"a": 5.555, "c": 18.804}, "sites": [["Cs", "4e", 0, 0, 0.3711], ["Sn", "2a", 0, 0, 0], ["I", "4e", 0, 0, 0.1681], ["Cl", "4c", 0, 0.5, 0]], "relaxed_in": "r²SCAN+rVV10", "starting_structure": "a calculated one from the Open Quantum Materials Database"}, "ground_state": {"method": "r²SCAN+rVV10", "program": "dft", "energy_above_hull_meV_per_atom": 0, "magnetic_order": "none"}, "notes_on_the_results": {"notes": ["The bands are r²SCAN's, corrected by a fit to HSE06's own levels at 36 k-points. Near the edges the fit misses a point that is left out of it by about 1 meV, on average.", "The bands have a gap of 1.82 eV, against a gap of 1.49 eV in r²SCAN with spin–orbit coupling.", "Within 0.3 eV of their top, the valence bands have maxima at the zone-boundary point k = (0.5, 0.5, 0) (one valley). Here k is in the reciprocal axes of the conventional cell. Valleys with a barrier of under 15 meV between them count as one. Where two bands cross, the interpolation can make the crossing look like a valley.", "The sums count the calculated bands' states within 1.2 eV of the band edges, with BoltzTraP2's limit on the Fermi function's argument (fd._FD_XMAX) set to 60. For the second set, our script finds the mean squared velocity at each energy in bins of 0.005 meV, on up to eight randomly shifted k-meshes.", "BoltzTraP2 interpolated the bands from 154 k-points that symmetry leaves distinct, and misses further points near the edges by about 1 meV. The crystal's lattice planes lie up to 9.4 Å apart, so each k-point near a band edge was put on a line of 12 across the zone, at right angles to those planes. As a check, the sums were repeated with lines of half as many, and with a Fourier series that is smoother from one line to the next, each time with other random shifts. That changes the given tables of Seebeck coefficients and conductivities by 3% or less, with a coefficient's size taken as at least 86 μV/K and at most 500. The values along an axis are null wherever it conducts under 2% as well as the best, since the fit's errors of a few meV can exceed the bands' own dispersion along it.", "The undoped values hang on the gap, and the coefficient above all on the assumption that electrons and holes have the same relaxation time. At 900 K they hold only for a perfect crystal, since a real one's defects can outnumber so few carriers. At 300 and 600 K so few carriers cross the gap that they aren't given.", "A Seebeck coefficient is also null where the Fermi level would lie over 0.5 eV beyond the gap, which wasn't calculated.", "The values without an axis are for grains of all orientations side by side. It can conduct under 5% as well along c as it does at best, so the coefficient there is of little use."]}, "run_times": {"this_property": ["r²SCAN single point, 2 runs (7 atoms): 6 s (32 k-points) and 8 s (147 k-points) on 4 vCPUs (AMD EPYC).", "r²SCAN single point with band energies, 2 runs (7 atoms, 32 k-points): 9 s (bands at 16 k-points) and 11 s (bands at 51 k-points) on 4 vCPUs (AMD EPYC).", "r²SCAN+SOC single point with band energies, 4 runs (7 atoms, 32 k-points): from 6 s (bands at 16 k-points) to 20 s (bands at 65 k-points) on 16 vCPUs (AMD EPYC), summing to 44 s.", "r²SCAN+SOC single point with band energies (7 atoms, 32 k-points, bands at 6 k-points): 19 s on 4 vCPUs (AMD EPYC).", "Gaussian-process model of a hybrid's correction to the bands, 3 runs: 1 s each on 4 vCPUs (Intel Xeon), summing to 3 s.", "HSE06+SOC single point with band energies, 2 runs (7 atoms, 25 k-points, light settings): 68 s (bands at 12 k-points) and 77 s (bands at 18 k-points) on 16 vCPUs (AMD EPYC).", "r²SCAN+SOC single point with band energies (7 atoms, 32 k-points, bands at 34 k-points): 27 s on 16 vCPUs (Intel Xeon).", "BoltzTraP2, band interpolation and Boltzmann transport, 3 runs (7 atoms, 3 bands): from 6 s (154 irreducible k-points) to 9 s (126 irreducible k-points) on 4 vCPUs (AMD EPYC), summing to 22 s.", "BoltzTraP2, band interpolation and search for valleys (7 atoms, 3 bands, 126 irreducible k-points): 5 s on 4 vCPUs (AMD EPYC).", "Together these used 63 vCPU-minutes."]}}